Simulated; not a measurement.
{"molecule": "CuCp(C2H4)", "what": "How (cyclopentadienyl)(ethylene)copper ionises, takes up an electron and breaks into ions, in the gas", "formula": "C7H9Cu", "ligands": {"Cp": "cyclopentadienyl", "C2H4": "ethylene"}, "about": "Each species is calculated as one molecule in vacuum, in its lowest form found. Molecules are chosen to fill series, and some have never been made.", "series": ["The ions of MCp(C2H4), in the gas", "The ions of Cu(C2H4)X, in the gas", "The ions of CuCpL (L neutral), in the gas", "Ions by the loss of Cp from MCp(C2H4), in the gas", "Ions by the loss of X from Cu(C2H4)X, in the gas", "Ions by the loss of Cp from CuCpL (L neutral), in the gas", "Ions by the loss of C2H4 from MCp(C2H4), in the gas", "Ions by the loss of C2H4 from Cu(C2H4)X, in the gas", "Ions by the loss of L from CuCpL (L neutral), in the gas"], "method": {"program": "PySCF 2.15.1, with density fitting. Our own code converges most of its orbitals, by direct minimisation, moves the atoms, and does some of its sums in a faster order.", "structures": "Relaxed in ωB97X-D3(BJ) and def2-TZVP (def2-SVP on C and H past 12 atoms), with core potentials beyond Kr, and with diffuse s and p functions for an anion. Differences of its forces gave the harmonic vibrations. Hirshfeld's charges and spins rest on spherical, spin-restricted Hartree–Fock atoms in their ground configurations, with fractional fillings.", "search": "A neutral's shapes, conformers and spins were searched with the learned potential OrbMol-v2, and then with DFT. Each ion was relaxed in its likely spins, first in def2-SVP, from the neutral's structure, from forms that the potential proposed and, with up to 8 atoms, from stretched and bent ones. It's the lowest form that any start reached, even if its bonds changed. Other isomers weren't searched for, and may lie lower.", "energies": "Differences of single points on those structures, with all electrons and scalar relativity (X2C), in x2c-TZVPPall with diffuse s, p and d functions (on H, x2c-TZVPall with a diffuse s). Each electronic state is the lowest found in ωB97X-D3(BJ), and the other methods start from it. Open shells are unrestricted, and so is a singlet where that was found to lower it. The main method is ωB97M-V, whose VV10 term is added after convergence, and B2GP-PLYP is a double hybrid. Each species has the spin that is lowest in ωB97M-V, unless all three other functionals put another lower. PBE0, and r²SCAN more so, tend to spread a hole or an extra electron too widely, which makes such ions too stable. An anion counts only if it holds its electron, in ωB97M-V and at its own structure, since the energy of one that doesn't depends on the basis.", "CCSD(T)": "On BHandHLYP's determinant of the same state, in x2c-QZVPPall with diffuse s to f functions (on H, x2c-TZVPPall with diffuse s and p). The empty orbitals are cut to the natural ones with fillings over about 10⁻⁴, and MP2 adds the rest. The valence is correlated, with the outer core of groups 1 to 12 and the filled d shell of groups 13 and 14. It isn't extrapolated to a complete basis.", "shared_terms": "Every method's value includes the same spin–orbit shift, from two-component X2C with Boettger's screening, in a split-valence basis, with 30% exact and 70% non-collinear Slater exchange, whose spin part is scaled where a transition metal's spin would otherwise change. In tests that scaling itself lowered a state by up to 0.14 eV (2% of an ionisation energy), and which states had it isn't recorded. The shift can also miss much of a degenerate level's lowering, which matters most in small radicals of heavy metals. Adiabatic values and thresholds are for 0 K, with the same unscaled zero-point energies. Vertical ones have none. An affinity is positive where the anion lies below the neutral.", "neutrals_whose_search_was_refined_in_PBE0-D3(BJ)_in_dft": ["CuCp(C2H4)", "Cp", "CuCp", "C2H4"]}, "checks_against_measurements": ["On 24 measured vertical ionisation energies of transition metals' compounds (d⁰ and d¹⁰ halides and oxides, metallocenes and two carbonyls), ωB97M-V is off by a mean of 0.22 eV (2.3%), which passes the limit of 5% that was set beforehand, as do its trends. It had no case like this one, so this counts as unchecked.", "On 23 measured adiabatic ionisation energies of transition metals' compounds (small oxides, carbonyls, Cp compounds and three monofluorides), ωB97M-V is off by a mean of 0.22 eV (2.9%), which passes the limit of 5% that was set beforehand, as do its trends. It had no case like this one, so this counts as unchecked.", "On 36 measured adiabatic electron affinities of transition metals' compounds (mostly oxides and carbonyls, with only two halides), ωB97M-V is off by a mean of 0.20 eV (9.8%), which passes the limit of 12% that was set beforehand, as do its trends. It had no case like this one, so this counts as unchecked.", "On 14 measured vertical detachment energies (two thirds of them of metal halides' closed-shell anions), ωB97M-V is off by a mean of 0.13 eV (2.7%), but that is too few to judge. It gave no value for 1 more. Its mean signed error is -2.0%, and its largest is 0.22 eV. Its differences between related molecules are 17% off, and 5 of the 5 that are clearly not zero have the right sign. The other methods' mean errors are PBE0-D3(BJ) 11.1% on 14, r²SCAN-D4 15.0% on 14, B2GP-PLYP-D3(BJ) 5.4% on 14, CCSD(T) 1.2% on 14.", "On 16 measured thresholds of dissociative ionisation (of halomethanes, three hydrides and three carbonyls), ωB97M-V is off by a mean of 0.25 eV (2.1%), which passes the limit of 3% that was set beforehand, as do its trends. It had no case like this one, so this counts as unchecked.", "Vertical affinities and the other thresholds have no check of their own."], "check_of_the_search": "120 of these molecules, of up to 25 atoms, were drawn at random and calculated again from other starts, with twice the search. Of 63 main-group ones, 59 kept their ionisation energies and adiabatic affinity within 0.05 eV (about 0.5% of an ionisation energy), and in 1 a value changed by over 0.2 eV or only one search found the ion. Of 57 with a transition metal, 54 kept their ionisation energies and adiabatic affinity within 0.05 eV (about 0.5% of an ionisation energy), and in none a value changed by over 0.2 eV or only one search found the ion.", "check_in_a_second_code": "Psi4 1.11 repeated ωB97M-V's single points for 56 small molecules drawn at random, from its own first guess and with no search for the electronic state. Of 99 adiabatic ionisation energies and affinities, 88 agree within 0.02 eV (about 0.2% of an ionisation energy, or 1% of an affinity), and 9 differ by over 0.1 eV. In 8 of those Psi4's total energies are the higher, as they would be if it stopped in a higher state. The median difference is 0.3 meV. ", "doubts": ["Some of these results are doubtful; see the notes after them."], "ionisation": {"vertical_ionisation_energy": {"eV": {"ωB97M-V": 7.5, "PBE0-D3(BJ)": 7.43, "r²SCAN-D4": 7.36, "B2GP-PLYP-D3(BJ)": 7.58, "CCSD(T)": 7.61}, "agreement": "They agree on its sign, and span 0.25 eV (3% of ωB97M-V's).", "of_which_eV": {"spin–orbit": 0.0}}, "adiabatic_ionisation_energy": {"eV": {"ωB97M-V": 7.31, "PBE0-D3(BJ)": 7.3, "r²SCAN-D4": 7.28, "B2GP-PLYP-D3(BJ)": 7.48, "CCSD(T)": 7.47}, "agreement": "They agree on its sign, and span 0.20 eV (3% of ωB97M-V's).", "of_which_eV": {"zero-point": -0.05, "spin–orbit": 0.0}}, "the_ion's_relaxation_from_the_neutral's_structure_in_ωB97M-V_eV": -0.14, "the_orbital_that_is_emptied_in_ωB97M-V": {"percent_on": {"C 2p": 79, "Cu 3d": 18}, "rms_radius_Å": 1.8, "without_that_electron_it_is_a": "doublet"}}, "attachment": {"adiabatic_electron_affinity": {"the_ion_is": "rearranged", "eV": {"ωB97M-V": -0.2, "PBE0-D3(BJ)": -0.14, "r²SCAN-D4": -0.2, "B2GP-PLYP-D3(BJ)": -0.32, "CCSD(T)": -0.38}, "agreement": "They agree on its sign, and span 0.24 eV (120% of ωB97M-V's).", "of_which_eV": {"zero-point": 0.17, "spin–orbit": 0.0}}, "anion's_vertical_detachment_energy": {"the_ion_is": "rearranged", "eV": {"ωB97M-V": 0.74, "PBE0-D3(BJ)": 0.75, "r²SCAN-D4": 0.71, "B2GP-PLYP-D3(BJ)": 0.59, "CCSD(T)": 0.67}, "agreement": "They agree on its sign, and span 0.16 eV (22% of ωB97M-V's).", "of_which_eV": {"spin–orbit": 0.0}}, "the_extra_electron's_orbital_in_the_relaxed_anion_in_ωB97M-V": {"percent_on": {"C 2p": 76, "Cu 3d": 9, "beyond the free atoms' filled and partly filled shells": 8}, "rms_radius_Å": 2.0, "without_that_electron_it_is_a": "singlet"}, "notes": ["At the neutral's structure, CuCp(C2H4)⁻ isn't bound in these calculations, so no vertical affinity is given.", "CuCp(C2H4)⁻ has 2 stretched or broken Cu–C bonds (3.04, 3.05 Å).", "A spectrum is unlikely to show the adiabatic value, since that form is so unlike the neutral, and a barrier may lie between them.", "In ωB97M-V the anion lies above the neutral and a free electron, so it's at best metastable.", "With its dipole of 2.6 D in ωB97M-V, the neutral may hold an electron very weakly at its own structure, farther out than these bases reach."]}, "breaking": {"a_threshold_is": "The least energy that an electron has to bring, for two parts at rest in their lowest forms. An ion can appear later than that, since no barrier or rate of breaking is calculated, and attachment happens only at the molecule's resonances, which aren't calculated either. A negative threshold means that the step gives out energy. To break a bond into neutrals or an ion pair, an electron usually has to excite the molecule first, which can take several eV more than the energy given. Only the breaks that are listed were calculated, and another, such as one within a ligand or the loss of H2 or HX, may need less.", "breaks": [{"parts": [{"species": "Cu(C2H4)", "name": "(ethylene)copper", "spins": {"Cu(C2H4)": "doublet", "Cu(C2H4)⁺": "singlet", "Cu(C2H4)⁻": "singlet"}, "in_ωB97M-V_eV": {"adiabatic ionisation energy": 5.81, "adiabatic electron affinity, to Cu(C2H4)⁻ (as loosely held pieces)": 0.98}, "notes": ["Cu(C2H4)⁻ has 2 stretched or broken Cu–C bonds (4.22, 4.99 Å). Without the long bonds, its pieces are Cu (Hirshfeld charge -0.89) and C2H4 (Hirshfeld charge -0.11).", "In the search's def2-SVP, the lowest form with the neutral's bonds is a triplet 0.7 eV higher, which may not be a minimum."]}, {"species": "Cp", "name": "cyclopentadienyl radical", "spins": {"Cp": "doublet", "Cp⁺": "triplet", "Cp⁻": "singlet"}, "in_ωB97M-V_eV": {"adiabatic ionisation energy": 8.32, "adiabatic electron affinity": 1.78}}], "thresholds": [{"bond dissociation energy at 0 K": "CuCp(C2H4) → Cu(C2H4) + Cp", "eV": {"ωB97M-V": 3.78, "PBE0-D3(BJ)": 3.73, "r²SCAN-D4": 4.0, "B2GP-PLYP-D3(BJ)": 4.03, "CCSD(T)": 4.29}, "agreement": "They agree on its sign, and span 0.56 eV (15% of ωB97M-V's).", "of_which_eV": {"zero-point": -0.18, "spin–orbit": 0.0}}, {"dissociative ionisation": "e⁻ + CuCp(C2H4) → Cu(C2H4)⁺ + Cp + 2 e⁻", "eV": {"ωB97M-V": 9.59, "PBE0-D3(BJ)": 9.67, "r²SCAN-D4": 10.08, "B2GP-PLYP-D3(BJ)": 9.9, "CCSD(T)": 10.13}, "agreement": "They agree on its sign, and span 0.54 eV (6% of ωB97M-V's).", "of_which_eV": {"zero-point": -0.15, "spin–orbit": 0.0}, "dissociation_energy_of_CuCp(C2H4)⁺_into_these_in_ωB97M-V_eV": 2.27}, {"dissociative ionisation": "e⁻ + CuCp(C2H4) → Cu(C2H4) + Cp⁺ + 2 e⁻", "eV": {"ωB97M-V": 12.1, "PBE0-D3(BJ)": 11.97, "r²SCAN-D4": 12.19, "B2GP-PLYP-D3(BJ)": 12.21, "CCSD(T)": 12.68}, "agreement": "They agree on its sign, and span 0.71 eV (6% of ωB97M-V's).", "of_which_eV": {"zero-point": -0.1, "spin–orbit": 0.0}, "dissociation_energy_of_CuCp(C2H4)⁺_into_these_in_ωB97M-V_eV": 4.78}, {"dissociative attachment": "e⁻ + CuCp(C2H4) → Cu(C2H4)⁻ (as loosely held pieces) + Cp", "eV": {"ωB97M-V": 2.8, "PBE0-D3(BJ)": 2.76, "r²SCAN-D4": 3.09, "B2GP-PLYP-D3(BJ)": 3.08, "CCSD(T)": 3.2}, "agreement": "They agree on its sign, and span 0.44 eV (16% of ωB97M-V's).", "of_which_eV": {"zero-point": -0.2, "spin–orbit": 0.0}, "dissociation_energy_of_CuCp(C2H4)⁻_into_these_in_ωB97M-V_eV": 2.6}, {"dissociative attachment": "e⁻ + CuCp(C2H4) → Cu(C2H4) + Cp⁻", "eV": {"ωB97M-V": 2.0, "PBE0-D3(BJ)": 2.0, "r²SCAN-D4": 2.31, "B2GP-PLYP-D3(BJ)": 2.19, "CCSD(T)": 2.47}, "agreement": "They agree on its sign, and span 0.47 eV (24% of ωB97M-V's).", "of_which_eV": {"zero-point": -0.18, "spin–orbit": 0.0}, "dissociation_energy_of_CuCp(C2H4)⁻_into_these_in_ωB97M-V_eV": 1.79}, {"ion pair": "e⁻ + CuCp(C2H4) → Cu(C2H4)⁺ + Cp⁻ + e⁻", "eV": {"ωB97M-V": 7.81, "PBE0-D3(BJ)": 7.94, "r²SCAN-D4": 8.39, "B2GP-PLYP-D3(BJ)": 8.06, "CCSD(T)": 8.32}, "agreement": "They agree on its sign, and span 0.58 eV (7% of ωB97M-V's).", "of_which_eV": {"zero-point": -0.15, "spin–orbit": 0.0}}]}, {"parts": [{"species": "CuCp", "name": "(cyclopentadienyl)copper", "spins": {"CuCp": "singlet", "CuCp⁺": "doublet", "CuCp⁻": "doublet"}, "in_ωB97M-V_eV": {"adiabatic ionisation energy": 7.52, "adiabatic electron affinity": 0.72}}, {"species": "C2H4", "name": "ethylene", "spins": {"C2H4": "singlet", "C2H4⁺": "doublet"}, "in_ωB97M-V_eV": {"adiabatic ionisation energy": 10.23}, "notes": ["No form of C2H4⁻ was found that holds its electron and lies less than 1 eV above C2H4, in ωB97X-D3(BJ) and without zero-point energy."]}], "thresholds": [{"bond dissociation energy at 0 K": "CuCp(C2H4) → CuCp + C2H4", "eV": {"ωB97M-V": 1.62, "PBE0-D3(BJ)": 1.83, "r²SCAN-D4": 2.24, "B2GP-PLYP-D3(BJ)": 1.89, "CCSD(T)": 1.93}, "agreement": "They agree on its sign, and span 0.62 eV (38% of ωB97M-V's).", "of_which_eV": {"zero-point": -0.09, "spin–orbit": 0.0}}, {"dissociative ionisation": "e⁻ + CuCp(C2H4) → CuCp⁺ + C2H4 + 2 e⁻", "eV": {"ωB97M-V": 9.14, "PBE0-D3(BJ)": 9.26, "r²SCAN-D4": 9.58, "B2GP-PLYP-D3(BJ)": 9.49, "CCSD(T)": 9.54}, "agreement": "They agree on its sign, and span 0.44 eV (5% of ωB97M-V's).", "of_which_eV": {"zero-point": -0.16, "spin–orbit": 0.0}, "dissociation_energy_of_CuCp(C2H4)⁺_into_these_in_ωB97M-V_eV": 1.82}, {"dissociative ionisation": "e⁻ + CuCp(C2H4) → CuCp + C2H4⁺ + 2 e⁻", "eV": {"ωB97M-V": 11.86, "PBE0-D3(BJ)": 12.04, "r²SCAN-D4": 12.41, "B2GP-PLYP-D3(BJ)": 12.17, "CCSD(T)": 12.4}, "agreement": "They agree on its sign, and span 0.55 eV (5% of ωB97M-V's).", "of_which_eV": {"zero-point": -0.15, "spin–orbit": 0.0}, "dissociation_energy_of_CuCp(C2H4)⁺_into_these_in_ωB97M-V_eV": 4.54}, {"dissociative attachment": "e⁻ + CuCp(C2H4) → CuCp⁻ + C2H4", "eV": {"ωB97M-V": 0.9, "PBE0-D3(BJ)": 0.96, "r²SCAN-D4": 1.17, "B2GP-PLYP-D3(BJ)": 1.1, "CCSD(T)": 1.15}, "agreement": "They agree on its sign, and span 0.27 eV (30% of ωB97M-V's).", "of_which_eV": {"zero-point": -0.14, "spin–orbit": 0.0}, "dissociation_energy_of_CuCp(C2H4)⁻_into_these_in_ωB97M-V_eV": 0.7}, {"ion pair": "e⁻ + CuCp(C2H4) → CuCp⁻ + C2H4⁺ + e⁻", "eV": {"ωB97M-V": 11.13, "PBE0-D3(BJ)": 11.17, "r²SCAN-D4": 11.34, "B2GP-PLYP-D3(BJ)": 11.38, "CCSD(T)": 11.62}, "agreement": "They agree on its sign, and span 0.49 eV (4% of ωB97M-V's).", "of_which_eV": {"zero-point": -0.2, "spin–orbit": 0.0}}]}], "notes": ["In ωB97M-V the lowest dissociative ionisation here is e⁻ + CuCp(C2H4) → CuCp⁺ + C2H4 + 2 e⁻, at 9.14 eV. It's the lowest in the other methods too.", "In ωB97M-V the lowest dissociative attachment here is e⁻ + CuCp(C2H4) → CuCp⁻ + C2H4, at 0.90 eV. It's the lowest in the other methods too."]}, "structures": [{"species": "CuCp(C2H4)", "spin": "singlet", "in_ωB97X-D3(BJ)": {"parts": [{"part": "Cu", "count": 1, "Hirshfeld_charge_e": 0.43}, {"part": "Cp", "count": 1, "distances_Å": {"Cu–C": [2.194, 2.198, 2.21, 2.214, 2.215]}, "Hirshfeld_charge_e": -0.39}, {"part": "C2H4", "count": 1, "distances_Å": {"Cu–C": [2.017, 2.017]}, "Hirshfeld_charge_e": -0.04}], "angles_degrees": {"C2H4–Cu–Cp": [180]}, "zero_point_energy_eV": 3.746, "atoms_Å": "Cu 0.000 0.000 0.000; C 1.893 -1.043 0.481; C 1.942 0.269 1.019; C 1.842 1.197 -0.067; C 1.751 0.453 -1.277; C 1.751 -0.932 -0.938; H 1.957 -1.974 1.046; H 2.056 0.529 2.072; H 1.877 2.283 0.017; H 1.683 0.868 -2.283; H 1.706 -1.763 -1.642; C -1.856 0.607 0.506; C -1.919 -0.598 -0.168; H -2.028 1.554 -0.016; H -1.888 0.643 1.600; H -2.144 -0.632 -1.239; H -1.999 -1.544 0.376"}}, {"species": "CuCp(C2H4)⁺", "spin": "doublet", "⟨S²⟩_in_ωB97M-V": 0.76, "starts_relaxed": {"by the learned potential": 26, "by DFT": 2}, "in_ωB97X-D3(BJ)": {"parts": [{"part": "Cu", "count": 1, "Hirshfeld_charge_e": 0.52, "Hirshfeld_spin": 0.2}, {"part": "Cp", "count": 1, "distances_Å": {"Cu–C": [2.243, 2.249, 2.252, 2.255, 2.265]}, "Hirshfeld_charge_e": 0.3, "Hirshfeld_spin": 0.79}, {"part": "C2H4", "count": 1, "distances_Å": {"Cu–C": [2.103, 2.103]}, "Hirshfeld_charge_e": 0.18, "Hirshfeld_spin": 0.01}], "angles_degrees": {"C2H4–Cu–Cp": [179]}, "zero_point_energy_eV": 3.696, "atoms_Å": "Cu 0.000 0.000 0.000; C 0.636 -2.165 -0.205; C -0.770 -2.118 0.069; C -0.974 -1.496 1.372; C 0.275 -1.184 1.885; C 1.293 -1.606 0.897; H 1.102 -2.593 -1.092; H -1.561 -2.496 -0.582; H -1.938 -1.348 1.860; H 0.490 -0.737 2.857; H 2.373 -1.509 1.028; C 0.301 1.561 -1.377; C -0.503 2.009 -0.366; H 1.385 1.726 -1.357; H -0.123 1.179 -2.313; H -1.595 1.999 -0.462; H -0.088 2.548 0.494"}}, {"species": "CuCp(C2H4)⁻", "spin": "doublet", "⟨S²⟩_in_ωB97M-V": 0.76, "starts_relaxed": {"by the learned potential": 22, "by DFT": 3}, "in_ωB97X-D3(BJ)": {"parts": [{"part": "Cu", "count": 1, "Hirshfeld_charge_e": 0.34, "Hirshfeld_spin": 0.21}, {"part": "Cp", "count": 1, "distances_Å": {"Cu–C": [2.087, 2.483, 2.513, 3.037, 3.051]}, "Hirshfeld_charge_e": -0.74, "Hirshfeld_spin": 0.06}, {"part": "C2H4", "count": 1, "distances_Å": {"Cu–C": [2.004, 2.14]}, "Hirshfeld_charge_e": -0.6, "Hirshfeld_spin": 0.73}], "angles_degrees": {"C2H4–Cu–Cp": [170]}, "zero_point_energy_eV": 3.575, "atoms_Å": "Cu 0.000 0.000 0.000; C 2.281 -0.660 0.727; C 2.759 0.612 1.111; C 2.668 1.481 -0.004; C 2.132 0.759 -1.092; C 1.893 -0.588 -0.655; H 2.258 -1.558 1.349; H 3.085 0.893 2.117; H 2.914 2.547 -0.006; H 1.974 1.138 -2.106; H 1.681 -1.442 -1.304; C -1.807 0.594 0.629; C -2.056 -0.524 -0.279; H -2.078 1.606 0.295; H -1.974 0.436 1.705; H -2.419 -0.333 -1.298; H -2.313 -1.513 0.125"}}], "notes_on_the_results": {"doubts": ["ωB97M-V is 0.58 eV from CCSD(T) for e⁻ + CuCp(C2H4) → Cu(C2H4) + Cp⁺ + 2 e⁻ (and over 0.35 eV for 8 more thresholds), so the main value is unsure.", "CCSD(T) is unsure, since its triples move it by 0.61 eV for e⁻ + CuCp(C2H4) → Cu(C2H4)⁺ + Cp + 2 e⁻.", "CuCp⁻ keeps 1 imaginary mode, of up to 67i cm⁻¹, which pushing the atoms that way didn't remove."]}, "run_times": ["ωB97X-D3(BJ) relaxations of a neutral species, with its vibrations, and its single points in four functionals and with spin–orbit coupling, and its ions at that structure, its Hartree–Fock orbitals and its dipole in small fields, in PySCF, 2 runs (11 to 17 atoms): 634 to 721 s each on 8 vCPUs (AMD EPYC, Intel Xeon).", "CCSD(T) in a quadruple-zeta basis, in PySCF, 5 runs (17 atoms): 1,114 to 17,232 s each on 32 vCPUs (AMD EPYC, Intel Xeon).", "search over the ions' shapes, conformers and spins, with the learned potential OrbMol-v2, 5 runs (6 to 17 atoms): 25 to 107 s each on 4 vCPUs (AMD EPYC).", "ωB97X-D3(BJ) relaxations of a cation, with its vibrations, and its single points in four functionals and with spin–orbit coupling, in PySCF, 2 runs (11 to 17 atoms): 880 to 944 s each on 8 vCPUs (AMD EPYC).", "ωB97X-D3(BJ) relaxations of an anion, with its vibrations, and its single points in four functionals and with spin–orbit coupling, in PySCF, 2 runs (11 to 17 atoms): 577 to 1,423 s each on 8 vCPUs (AMD EPYC, Intel Xeon).", "search over shapes, conformers and spins, with the learned potential OrbMol-v2 (7 atoms): 22 s on 4 vCPUs (AMD EPYC).", "ωB97X-D3(BJ) relaxations of a neutral species, with its vibrations, and its single points in four functionals and with spin–orbit coupling, and its ions at that structure, its Hartree–Fock orbitals and its dipole in small fields, in PySCF, 3 runs (6 to 10 atoms): 58 to 519 s each on 4 vCPUs (AMD EPYC).", "CCSD(T) in a quadruple-zeta basis, in PySCF, 9 runs (7 to 10 atoms): 76 to 487 s each on 8 vCPUs (AMD EPYC, Intel Xeon).", "ωB97X-D3(BJ) relaxations of a cation, with its vibrations, and its single points in four functionals and with spin–orbit coupling, in PySCF, 3 runs (6 to 10 atoms): 63 to 537 s each on 4 vCPUs (AMD EPYC).", "ωB97X-D3(BJ) relaxations of an anion, with its vibrations, and its single points in four functionals and with spin–orbit coupling, in PySCF, 2 runs (7 to 10 atoms): 441 to 511 s each on 4 vCPUs (AMD EPYC).", "CCSD(T) in a quadruple-zeta basis, in PySCF, 6 runs (11 atoms): 300 to 5,424 s each on 16 vCPUs (AMD EPYC, Intel Xeon).", "CCSD(T) in a quadruple-zeta basis, in PySCF, 2 runs (6 atoms): 15 to 25 s each on 4 vCPUs (AMD EPYC).", "ωB97X-D3(BJ) relaxations of an anion, in PySCF (6 atoms): 246 s on 4 vCPUs (Intel Xeon)."]}